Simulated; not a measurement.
{"title": "Selective deposition: Ta(NMe₂)₅ [pentakis(dimethylamido)tantalum] on a layer of the inhibitor aniline on bare Ru(0001)", "layer": {"each_molecule_binds_by": "aniline → C₆H₆N* + ½ H₂", "molecules_in_the_full_cell": 3, "molecules_per_nm2": 1.9, "note": "The layer is taken as given here, whether or not it would form and last at a process's temperature."}, "notation": "A star marks what is bound to the surface, and an inhibitor's group is written as its formula in square brackets.", "series": [{"series": "Selective deposition: Ta(NMe₂)₅ [pentakis(dimethylamido)tantalum] on a layer of aniline on each surface", "what_changes": "the surface"}, {"series": "Selective deposition: each precursor on a layer of aniline on bare Ru(0001)", "what_changes": "the precursor"}, {"series": "Selective deposition: Ta(NMe₂)₅ [pentakis(dimethylamido)tantalum] on a layer of each inhibitor on bare Ru(0001)", "what_changes": "the inhibitor"}], "method": {"slab": "The slab was cut from the bulk crystal, with 4 atomic layers. The lowest 2 are held at the bulk's places. Its pattern was then repeated in a wider cell. Learned potentials proposed the layer's packing. For this record DFT relaxed all but the 50 held atoms of the slab's 139 (Ru₁₀₀C₁₈H₁₈N₃), in a periodic cell of 13.49 by 13.49 Å at 120° (1.57 nm²) that is 30 Å high. Those atoms and that height are the full layer's.", "dft": "Plane-wave PAW DFT, with a cutoff of 510 eV (around which the plane waves fade out), a 2×2 mesh of k-points shifted from Γ by 0.5 and 0.5 of a step, Gaussian smearing of 0.2 eV and a dipole correction. Each gas is one molecule in a box, at the same cutoff. Structures were converged on r²SCAN+rVV10's own forces, to 0.05 eV/Å, or at worst 0.1, unless a doubt says otherwise, by our optimiser, in which a learned potential only chooses the next point. Each energy is then a single point with a search for lower electronic states, magnetic ones included. The values in optB88-vdW and rev-vdW-DF2 are such single points on r²SCAN+rVV10's structures, and not those methods' own minima or saddles.", "search": "The structures were proposed by the potential PET-MAD (PET-MAD-S 1.6, learned from r²SCAN without spin), with D3(BJ) added. For binding, the whole precursor was dropped on the layer from up to 30 starts, and the lowest were briefly annealed with the layer. A reaction's own start counts as bound too, unless the potential's way in to it has a hump that would hinder it. A lower start behind such a hump is noted, or listed as a reaction if it binds by over 1.8 eV. Each search's energies count from the lowest, in DFT, of a few forms of the layer alone, among them any lower one that it had itself made. These reactions were searched, unless a note says otherwise: the sort that is fastest on the clean face and up to two others, at the roomiest places that the layer leaves, and the likeliest of a few sorts of attack on the inhibitor. For each, the precursor was lowered into the layer from up to 30 starts, held with its bonds half made, and annealed. The lowest structures were climbed to saddles, or scanned along those bonds. Where the top was low, the precursor was also drawn back out by stages, to look for a higher point on its way in. DFT then converged the best path's top and its products, but didn't follow the path between them. A saddle has a negative curvature in DFT along the reacting bonds, and may have soft unstable motions besides. Where none was reached, the top is a structure that springs held, without the springs' energy, which can lie above or below the true saddle. Where the way in has a top too, the values are for the one whose free energy at 500 K is estimated to be higher, and each rate takes whichever is higher by its own method and temperature. A second learned potential also annealed some of the best structures, and its structure is used where DFT found that clearly lower. A lower pose or path, or another reaction altogether, may exist.", "states": "All of these are r²SCAN+rVV10's, unless a key names another method. An atom's number is its place in the cell, and a bonded neighbour is any atom within about 1.3 times the sum of the covalent radii, which at a saddle can be a mere contact. Energies count from the surface before the step, with any arriving gas far away. The dipole is the whole cell's, and is positive where its positive end is on top. The room above a site is the mean distance to the inhibitors' nearest heavy atom from points 1.5, 3 and 4.5 Å above it, each counted up to 6 Å. Positions are those of the precursor and the atoms that hold it, with the vacuum along +z.", "rates": "Rates are by transition-state theory, from each named method's energies on r²SCAN+rVV10's structures, with a value for each temperature. The spread is the range of the methods' logarithms. rev-vdW-DF2 and optB88-vdW are close kin, so their agreement shows little. Gases are ideal, with their translation, rigid rotation, symmetry number and spin. Estimated vibrations come from a rule of ours, which turns a gas's rigid motions into soft vibrations and is fitted to calculated ones, so their prefactors are only typical ones. On 919 calculated states, most of them outside that fit, it misses the free energy's thermal part by 12% on average (about 13-fold in a rate at 280 °C), and by far more with bulky ligands, so it's shifted to match a like calculated state where there is one. For a bulky precursor that is bonded or reacting on an insulator's layer, that shift instead comes from fits of ours to how tightly its structure is held, made on about 4,000 calculated states. With each face left out in turn, they miss those states' thermal part by 5% on average (about threefold in a rate at 250 °C). They're less sure in the most crowded states, and at a top that is no saddle. On a conductor's layer the same fits are used, and are less sure, since they were made on insulators. They're corrected there by half of their mean miss on the clean face, for that precursor or else for others. Every site is taken to cover 0.2 nm², to match the calculated one, to ignore its neighbours and to trap each molecule that strikes it while it's empty. Desorption follows from that by detailed balance. “At once” marks a constant over kT/h, about 10¹³ s⁻¹, where this theory fails and no spread is given. A reaction's rate is how fast an unreacted site is converted for good, if that were its only reaction. A product can fall back until its by-product leaves, or until a further step uses it up, which is assumed to take a second. Only the time that a site spends unreacted is counted, so a rate can exceed that step's. An H atom that splits off an arriving molecule on a metal is assumed not to return. The rate includes the wait for a molecule, so it can't exceed the collisions, and methods that all reach that limit may still differ on the barrier. Tunnelling, other conformers and a weakly bound molecule's free gliding are left out, so the spread isn't the whole error. These are single steps on an ideal face, and not rates of growth."}, "known_errors": ["This method's transition states missed our check against measurements: r²SCAN+rVV10 put 18 of 19, mostly of small molecules on silicon and metals, lower against the gas than experiments do, and was off by 0.38 eV on average (76% of their mean size, or 3.7 decades in a rate at 250 °C), and rev-vdW-DF2 by 0.30 eV (59%). A second check judged r²SCAN+rVV10's mean errors by pass marks that we fixed beforehand. Its measurements are mostly of small molecules, and its desorptions mostly of weakly bound ones, near 200 K. The 55 free-energy barriers to desorption from metals were 22% off, mostly too high, which passes, but is no better than guessing one value for all (rev-vdW-DF2 was 30% off, mostly too low, and misses). Without Au and Ag r²SCAN+rVV10's error is 32%, which would miss. The 31 on bare oxides and graphite were 18% off, which passes (rev-vdW-DF2 was 29% off, and misses). The 20 prefactors of desorption were 1.5 decades off, mostly too high, which only just passes, but is no better than guessing one value for all. The 16 free-energy barriers to a first reaction on metals were 26% off, mostly too low, which misses (rev-vdW-DF2 was 26% off, mostly too low, and misses). The 14 free-energy barriers to a layer's decomposition on metals were 51% off, mostly too high, which misses, and is no better than guessing one value for all (rev-vdW-DF2 was 50% off, and misses). The worst was four times too high, in a perfect layer that left its fragments no free site, and 3 more layers gave no value. The 10 chances that a precursor reacts at a collision were 4.2 decades off, too high in 8, which misses, and is no better than guessing one value for all (rev-vdW-DF2 was 4.0 decades off, too high in 8, and misses). About half of those references are our estimates from the dose that saturates a face, whereas the calculation is for its best site. The 12 chances that H₂ or CH₄ reacts at a collision with a metal were 1.6 decades off, too high in 12, which passes (rev-vdW-DF2 was 1.0 decades off, too high in 10, and passes). The 43 full layers' densities were 27% off, which misses. On metals the outcome was right for 42 of 43 molecules that react on heating, and 18 of 27 that leave whole, which misses. Another 5 of its slowest cases hadn't ended. No rate was checked for a precursor of Mo, Ru or Hf, on a native oxide, or for any precursor on a layer.", "The layer is one packing in a small periodic cell, on an ideal slab, and a missing molecule repeats in every cell. A real layer has a range of gaps, and boundaries and dirt, and can spread aside to make room. A co-reactant can also change it, as by hydrolysing a silane's remaining ligands. So these numbers don't say whether a real film grows. No barrier in a layer has been checked against a measurement.", "Forty cases on layers were searched again, from another seed and with twice the effort. In r²SCAN+rVV10, 76 bound states moved by 0.06 eV on average (5% of the binding), and three were lower by 0.2 to 0.9 eV. 126 reactions' tops moved by 0.15 eV (13% of their mean distance from the gas's level): 12 were lower by 0.2 to 1.3 eV, and 14 higher by 0.2 to 1.0. So the fastest rate at 250 °C moved over a hundredfold on 17 of 75 faces. Both searches share their potentials and their rules for sites, and can miss the same path.", "Outside the rates, energies are electronic ones, extrapolated to no smearing, with no zero-point, thermal or entropy terms and no spin–orbit coupling. They hold for this slab and coverage, and the slab's size wasn't varied for this case.", "These are calculated steps on ideal slabs, and no forecast of whether or where a film grows, even where the methods agree. A rule that we built on such steps called 22 of 50 published cases of selective deposition rightly (44%), where always saying “no selectivity” gets 25."], "on_the_full_layer": {"the_layer_alone": {"room_above_the_roomiest_site_Å": 3.2, "work_function_eV": 3.72, "dipole_e_Å": 1.22}, "binding": {"value": {"quantity": "adsorption energy of the whole precursor, which is negative where it binds", "eV": {"r²SCAN+rVV10": -1.14, "optB88-vdW": -1.23, "rev-vdW-DF2": -0.91}, "agreement": "The slab's 3 methods with dispersion agree on the sign, and span 0.32 eV, or 28% of r²SCAN+rVV10's value."}, "held_by": "no bond or hydrogen bond, going by distances", "shortest_distances_Å": {"its H to the face's Ru": 2.96}, "height_of_its_Ta_above_the_undisturbed_layer's_highest_heavy_atom_Å": 3.7, "bader_charge_of_the_bound_molecule_e": -0.02}, "reactions": [{"sort": "scission of its Ta–NMe₂ bond", "equation": "Ta(NMe₂)₅ → Ta(NMe₂)₄* + NMe₂*", "outcome": "DFT converged a saddle, which in the learned potential leads from the whole precursor to the products. On the way in between the inhibitors, the potential found no hump that lay above both its own top of the reaction and a level 1.1 eV under the gas.", "doubts": ["Some of these results are doubtful; see the notes after them."], "values": [{"quantity": "energy of the saddle, from the layer and the gas apart", "eV": {"r²SCAN+rVV10": 0.82, "optB88-vdW": 0.86, "rev-vdW-DF2": 1.09}, "agreement": "The slab's 3 methods with dispersion agree on the sign, and span 0.27 eV, or 33% of r²SCAN+rVV10's value."}, {"quantity": "barrier, from the bound precursor to the saddle", "eV": {"r²SCAN+rVV10": 1.96, "optB88-vdW": 2.09, "rev-vdW-DF2": 2.0}, "agreement": "The slab's 3 methods with dispersion span 0.13 eV, or 7% of r²SCAN+rVV10's value."}, {"quantity": "that top less the same reaction's on the clean face, each from its own reactants apart, in its own cell and at its own best site, which needn't be the same one", "eV": {"r²SCAN+rVV10": 3.14, "optB88-vdW": 2.41, "rev-vdW-DF2": 2.69}, "agreement": "The slab's 3 methods with dispersion agree on the sign, and span 0.73 eV, or 23% of r²SCAN+rVV10's value."}, {"quantity": "reaction energy with all the products on the surface, from the layer and the gas apart", "eV": {"r²SCAN+rVV10": -0.59, "optB88-vdW": -0.55, "rev-vdW-DF2": -0.33}, "agreement": "The slab's 3 methods with dispersion agree on the sign, and span 0.26 eV, or 44% of r²SCAN+rVV10's value."}], "states": [{"state": "the reaction's top", "energy_eV": 0.82, "lengths_Å": {"Ta140–N142": 3.29, "N142–Ru76": 2.39}, "height_of_its_Ta_above_the_undisturbed_layer's_highest_heavy_atom_Å": 3.0, "bonded_neighbours_Å": {"Ru76": "N142 2.39, 9 Ru at 2.62 to 2.78", "Ta140": "N178 1.94, N151 1.96, N160 1.97, N169 1.98", "N142": "C143 1.43, C141 1.44, Ru76 2.39"}, "bader_charges_e": {"Ru76": 0.15, "Ta140": 2.52, "N142": -1.09}, "work_function_eV": 1.97, "dipole_e_Å": 2.73}, {"state": "the products on the surface", "energy_eV": -0.59, "lengths_Å": {"Ta140–N142": 7.78, "N142–Ru76": 2.2}, "height_of_its_Ta_above_the_undisturbed_layer's_highest_heavy_atom_Å": 3.4, "bonded_neighbours_Å": {"Ru76": "N142 2.20, 9 Ru at 2.56 to 2.79", "Ta140": "N169 1.93, N178 1.94, N151 1.94, N160 1.98", "N142": "C141 1.46, C143 1.46, Ru97 2.16, Ru76 2.20"}, "bader_charges_e": {"Ru76": 0.16, "Ta140": 2.52, "N142": -1.05}, "work_function_eV": 1.61, "dipole_e_Å": 3.05}], "notes_on_the_results": {"doubts": ["Its product has a TaC₈H₂₄N₄ with no bond to the face or the layer. Whether that would stay wasn't calculated."]}}, {"sort": "scission of one of its C–H bonds", "equation": "Ta(NMe₂)₅ → C₁₀H₂₉N₅Ta* + H*, by C–H scission", "outcome": "DFT converged a saddle, which in the learned potential leads from the whole precursor to the products. On the way in between the inhibitors, the potential found no hump that lay above both its own top of the reaction and a level 1.1 eV under the gas.", "doubts": ["Some of these results are doubtful; see the notes after them."], "values": [{"quantity": "energy of the saddle, from the layer and the gas apart", "eV": {"r²SCAN+rVV10": -0.38, "optB88-vdW": -0.37, "rev-vdW-DF2": -0.13}, "agreement": "The slab's 3 methods with dispersion agree on the sign, and span 0.25 eV, or 66% of r²SCAN+rVV10's value."}, {"quantity": "barrier, from the bound precursor to the saddle", "eV": {"r²SCAN+rVV10": 0.77, "optB88-vdW": 0.86, "rev-vdW-DF2": 0.79}, "agreement": "The slab's 3 methods with dispersion span 0.09 eV, or 12% of r²SCAN+rVV10's value."}, {"quantity": "that top less the same reaction's on the clean face, each from its own reactants apart, in its own cell and at its own best site, which needn't be the same one", "eV": {"r²SCAN+rVV10": 1.77, "optB88-vdW": 0.94, "rev-vdW-DF2": 1.34}, "agreement": "The slab's 3 methods with dispersion agree on the sign, and span 0.83 eV, or 47% of r²SCAN+rVV10's value."}, {"quantity": "reaction energy with all the products on the surface, from the layer and the gas apart", "eV": {"r²SCAN+rVV10": -0.51, "optB88-vdW": -0.58, "rev-vdW-DF2": -0.31}, "agreement": "The slab's 3 methods with dispersion agree on the sign, and span 0.27 eV, or 53% of r²SCAN+rVV10's value."}], "states": [{"state": "the reaction's top", "energy_eV": -0.38, "lengths_Å": {"C143–H149": 1.73, "H149–Ru98": 2.02, "C143–Ru98": 3.08}, "height_of_its_Ta_above_the_undisturbed_layer's_highest_heavy_atom_Å": 3.2, "bonded_neighbours_Å": {"Ru98": "9 Ru at 2.56 to 2.73", "C143": "H147 1.08, H148 1.09, N142 1.34", "H149": "Ru97 1.92"}, "bader_charges_e": {"Ru98": 0.01, "C143": 0.55, "H149": -0.21}, "work_function_eV": 2.64, "dipole_e_Å": 2.16}, {"state": "the products on the surface", "energy_eV": -0.51, "lengths_Å": {"C143–H149": 3.03, "H149–Ru98": 1.87, "C143–Ru98": 3.94}, "height_of_its_Ta_above_the_undisturbed_layer's_highest_heavy_atom_Å": 3.4, "bonded_neighbours_Å": {"Ru98": "H149 1.87, 9 Ru at 2.56 to 2.72", "C143": "H147 1.08, H148 1.09, N142 1.30", "H149": "Ru98 1.87, Ru93 1.88, Ru97 1.92"}, "bader_charges_e": {"Ru98": 0.02, "C143": 0.6, "H149": -0.32}, "work_function_eV": 2.24, "dipole_e_Å": 2.51}], "positions_Å": {"the reaction's top": "Ru97 4.06 10.16 12.32; Ru98 1.39 10.12 12.31; Ta140 4.18 9.30 17.71; C141 3.13 11.68 15.99; N142 3.14 10.23 16.07; C143 2.30 9.63 15.21; H144 3.29 12.00 14.94; H145 3.91 12.11 16.61; H146 2.16 12.08 16.32; H147 2.15 8.57 15.31; H148 1.44 10.20 14.86; H149 2.80 9.41 13.57; C150 6.99 10.39 17.79; N151 5.80 10.25 16.96; C152 6.10 10.72 15.62; H153 6.82 9.99 18.79; H154 7.85 9.85 17.35; H155 7.28 11.44 17.87; H156 5.22 10.73 14.98; H157 6.53 11.73 15.65; H158 6.85 10.07 15.13; C159 2.66 6.55 17.61; N160 2.63 7.99 17.76; C161 1.25 8.45 17.82; H162 3.68 6.19 17.49; H163 2.21 6.06 18.49; H164 2.08 6.22 16.73; H165 0.74 8.01 18.68; H166 1.20 9.54 17.90; H167 0.68 8.15 16.92; C168 4.32 11.72 19.55; N169 3.72 10.42 19.27; C170 2.83 10.03 20.36; H171 5.00 12.01 18.75; H172 3.54 12.49 19.64; H173 4.88 11.70 20.50; H174 3.38 9.97 21.31; H175 2.37 9.07 20.15; H176 2.03 10.77 20.48; C177 5.08 7.15 19.62; N178 5.37 7.83 18.37; C179 6.51 7.23 17.71; H180 4.18 7.55 20.09; H181 5.92 7.26 20.32; H182 4.92 6.07 19.46; H183 6.28 6.21 17.37; H184 7.36 7.17 18.40; H185 6.81 7.81 16.84"}, "notes_on_the_results": {"doubts": ["Its product has a TaC₁₀H₂₉N₅ with no bond to the face or the layer. Whether that would stay wasn't calculated."]}}, {"sort": "an attack at the inhibitor's own N–H", "equation": "[C₆H₅N]H* + Ta(NMe₂)₅ → [C₆H₅N]Ta(NMe₂)₄* + HNMe₂"}], "rates": {"celsius": [150, 250, 350], "gas_pressure_Pa": 10, "log10_collisions_with_a_site_per_second": [4.1, 4.1, 4.0], "the_whole_molecule": {"vibrations": "estimated", "entropy_of_adsorption_J_per_mol_K_at_250_C_and_1_bar": -226, "desorption": {"log10_prefactor_per_second_at_250_C": 19.6, "arrhenius_activation_energy_eV_at_250_C": {"r²SCAN+rVV10": 1.03, "rev-vdW-DF2": 0.8, "optB88-vdW": 1.12}, "log10_rate_constant_per_second": {"r²SCAN+rVV10": [7.3, 9.7, 11.3], "rev-vdW-DF2": [10.1, 11.9, "at once"], "optB88-vdW": [6.3, 8.8, 10.6], "spread": [3.8, 3.1, null]}}, "log10_share_of_sites_taken_if_it_did_not_react": {"r²SCAN+rVV10": [-3.2, -5.6, -7.3], "rev-vdW-DF2": [-6.0, -7.9, -9.1], "optB88-vdW": [-2.2, -4.8, -6.5], "spread": [3.8, 3.1, 2.6]}}, "reactions": [{"equation": "Ta(NMe₂)₅ → Ta(NMe₂)₄* + NMe₂*", "vibrations": "estimated", "over_its_transition_state_from_the_bound_molecule": {"log10_prefactor_per_second_at_250_C": 13.1, "log10_rate_constant_per_second": {"r²SCAN+rVV10": [-8.9, -4.7, -1.9], "rev-vdW-DF2": [-9.4, -5.1, -2.2], "optB88-vdW": [-10.5, -6.0, -3.0], "spread": [1.6, 1.3, 1.1]}}, "log10_rate_per_site_per_second_if_it_were_the_only_reaction": {"r²SCAN+rVV10": [-12.2, -10.4, -9.6], "rev-vdW-DF2": [-15.4, -13.0, -11.7], "optB88-vdW": [-12.7, -10.8, -9.9], "spread": [3.2, 2.6, 2.1]}}, {"equation": "Ta(NMe₂)₅ → C₁₀H₂₉N₅Ta* + H*, by C–H scission", "note": "By r²SCAN+rVV10 at 150 °C its H could return within a second, so its rate holds only if that H is carried off.", "vibrations": "estimated", "over_its_transition_state_from_the_bound_molecule": {"log10_prefactor_per_second_at_250_C": 13.2, "arrhenius_activation_energy_eV_at_250_C": {"r²SCAN+rVV10": 0.57, "rev-vdW-DF2": 0.59, "optB88-vdW": 0.67}, "log10_rate_constant_per_second": {"r²SCAN+rVV10": [6.4, 7.7, 8.6], "rev-vdW-DF2": [6.2, 7.5, 8.4], "optB88-vdW": [5.3, 6.8, 7.8], "spread": [1.1, 0.9, 0.8]}}, "log10_reverse_rate_constant_per_second": {"r²SCAN+rVV10": [10.1, 10.5, 10.8], "rev-vdW-DF2": [9.5, 10.0, 10.3], "optB88-vdW": [9.2, 9.8, 10.2], "spread": [0.9, 0.7, 0.6]}, "log10_chance_that_a_colliding_molecule_reacts_before_it_leaves": {"r²SCAN+rVV10": [-1.0, -2.0, -2.7], "rev-vdW-DF2": [-3.9, -4.4, -4.7], "optB88-vdW": [-1.0, -2.1, -2.7], "spread": [2.9, 2.4, 2.0]}, "log10_rate_per_site_per_second_if_it_were_the_only_reaction": {"r²SCAN+rVV10": [3.1, 2.1, 1.3], "rev-vdW-DF2": [0.2, -0.4, -0.7], "optB88-vdW": [3.1, 2.0, 1.3], "spread": [2.9, 2.5, 2.0]}}, {"equation": "[C₆H₅N]H* + Ta(NMe₂)₅ → [C₆H₅N]Ta(NMe₂)₄* + HNMe₂, where the inhibitor's group is in square brackets", "vibrations": "estimated", "over_its_transition_state_from_the_bound_molecule": {"log10_prefactor_per_second_at_250_C": 12.8, "log10_rate_constant_per_second": {"r²SCAN+rVV10": [0.7, 3.0, 4.6], "rev-vdW-DF2": [0.9, 3.2, 4.7], "optB88-vdW": [1.1, 3.3, 4.9], "spread": [0.4, 0.3, 0.3]}}, "log10_rate_per_site_per_second_if_it_were_the_only_reaction": {"r²SCAN+rVV10": [-2.5, -2.6, -2.7], "rev-vdW-DF2": [-5.1, -4.7, -4.4], "optB88-vdW": [-1.1, -1.5, -1.7], "spread": [4.0, 3.2, 2.7]}}]}}, "on_the_layer_with_one_molecule_missing": {"the_layer_alone": {"room_above_the_roomiest_site_Å": 4.9, "work_function_eV": 4.07, "dipole_e_Å": 0.94}, "binding": {"value": {"quantity": "adsorption energy of the whole precursor, which is negative where it binds", "eV": {"r²SCAN+rVV10": -1.39, "optB88-vdW": -1.37, "rev-vdW-DF2": -1.07}, "agreement": "The slab's 3 methods with dispersion agree on the sign, and span 0.32 eV, or 23% of r²SCAN+rVV10's value."}, "held_by": "no bond or hydrogen bond, going by distances", "shortest_distances_Å": {"its H to the face's Ru": 2.16}, "height_of_its_Ta_above_the_undisturbed_layer's_highest_heavy_atom_Å": 2.7, "bader_charge_of_the_bound_molecule_e": 0.0}, "reactions": [{"sort": "scission of its Ta–NMe₂ bond", "equation": "Ta(NMe₂)₅ → Ta(NMe₂)₄* + NMe₂*", "outcome": "DFT converged a saddle. On the way in between the inhibitors, the potential found no hump that lay above both its own top of the reaction and a level 1.1 eV under the gas.", "doubts": ["Some of these results are doubtful; see the notes after them."], "values": [{"quantity": "energy of the saddle, from the layer and the gas apart", "eV": {"r²SCAN+rVV10": -0.88, "optB88-vdW": -0.24, "rev-vdW-DF2": -0.19}, "agreement": "The slab's 3 methods with dispersion agree on the sign, and span 0.69 eV, or 78% of r²SCAN+rVV10's value."}, {"quantity": "barrier, from the bound precursor to the saddle", "eV": {"r²SCAN+rVV10": 0.51, "optB88-vdW": 1.13, "rev-vdW-DF2": 0.88}, "agreement": "The slab's 3 methods with dispersion span 0.62 eV, or 122% of r²SCAN+rVV10's value."}, {"quantity": "that top less the same reaction's on the clean face, each from its own reactants apart, in its own cell and at its own best site, which needn't be the same one", "eV": {"r²SCAN+rVV10": 1.44, "optB88-vdW": 1.31, "rev-vdW-DF2": 1.41}, "agreement": "The slab's 3 methods with dispersion agree on the sign, and span 0.13 eV, or 9% of r²SCAN+rVV10's value."}, {"quantity": "reaction energy with all the products on the surface, from the layer and the gas apart", "eV": {"r²SCAN+rVV10": -1.84, "optB88-vdW": -1.13, "rev-vdW-DF2": -1.12}, "agreement": "The slab's 3 methods with dispersion agree on the sign, and span 0.72 eV, or 39% of r²SCAN+rVV10's value."}], "states": [{"state": "the reaction's top", "energy_eV": -0.88, "lengths_Å": {"Ta127–N138": 3.53, "Ta127–Ru81": 2.77, "N138–Ru76": 2.06}, "height_of_its_Ta_above_the_undisturbed_layer's_highest_heavy_atom_Å": 0.4, "bonded_neighbours_Å": {"Ru76": "N138 2.06, 9 Ru at 2.65 to 2.77", "Ru81": "9 Ru at 2.62 to 2.73, Ta127 2.77", "Ta127": "N147 2.02, N165 2.04, N156 2.06, N129 2.22, Ru81 2.77, Ru85 2.91", "N138": "C139 1.44, C137 1.46, Ru76 2.06"}, "bader_charges_e": {"Ru76": 0.17, "Ru81": -0.31, "Ta127": 2.29, "N138": -1.07}, "work_function_eV": 3.25, "dipole_e_Å": 1.63}, {"state": "the products on the surface", "energy_eV": -1.84, "lengths_Å": {"Ta127–N138": 4.57, "Ta127–Ru81": 3.03, "N138–Ru76": 2.21}, "height_of_its_Ta_above_the_undisturbed_layer's_highest_heavy_atom_Å": 0.4, "bonded_neighbours_Å": {"Ru76": "N138 2.21, 9 Ru at 2.58 to 2.77", "Ru81": "9 Ru at 2.59 to 2.76, Ta127 3.03", "Ta127": "N165 2.04, N129 2.07, N147 2.07, N156 2.10, C128 2.75, Ru90 2.79, Ru85 2.82, Ru81 3.03", "N138": "C137 1.45, C139 1.46, Ru97 2.13, Ru76 2.21"}, "bader_charges_e": {"Ru76": 0.14, "Ru81": -0.18, "Ta127": 2.25, "N138": -1.06}, "work_function_eV": 3.06, "dipole_e_Å": 1.8}], "notes_on_the_results": {"doubts": ["Its saddle wasn't followed down to the reactants and the products."]}}, {"sort": "scission of one of its C–H bonds", "equation": "Ta(NMe₂)₅ → C₁₀H₂₉N₅Ta* + H*, by C–H scission", "outcome": "DFT converged a saddle, which in the learned potential leads from the whole precursor to the products. On the way in between the inhibitors, the potential found no hump that lay above both its own top of the reaction and a level 1.1 eV under the gas.", "values": [{"quantity": "energy of the saddle, from the layer and the gas apart", "eV": {"r²SCAN+rVV10": -0.89, "optB88-vdW": -0.79, "rev-vdW-DF2": -0.58}, "agreement": "The slab's 3 methods with dispersion agree on the sign, and span 0.31 eV, or 35% of r²SCAN+rVV10's value."}, {"quantity": "barrier, from the bound precursor to the saddle", "eV": {"r²SCAN+rVV10": 0.5, "optB88-vdW": 0.58, "rev-vdW-DF2": 0.5}, "agreement": "The slab's 3 methods with dispersion span 0.08 eV, or 16% of r²SCAN+rVV10's value."}, {"quantity": "that top less the same reaction's on the clean face, each from its own reactants apart, in its own cell and at its own best site, which needn't be the same one", "eV": {"r²SCAN+rVV10": 1.25, "optB88-vdW": 0.52, "rev-vdW-DF2": 0.88}, "agreement": "The slab's 3 methods with dispersion agree on the sign, and span 0.73 eV, or 58% of r²SCAN+rVV10's value."}, {"quantity": "reaction energy with all the products on the surface, from the layer and the gas apart", "eV": {"r²SCAN+rVV10": -1.92, "optB88-vdW": -1.51, "rev-vdW-DF2": -1.44}, "agreement": "The slab's 3 methods with dispersion agree on the sign, and span 0.48 eV, or 25% of r²SCAN+rVV10's value."}], "states": [{"state": "the reaction's top", "energy_eV": -0.89, "lengths_Å": {"C130–H136": 1.67, "H136–Ru90": 1.76, "C130–Ru90": 2.62}, "height_of_its_Ta_above_the_undisturbed_layer's_highest_heavy_atom_Å": 2.6, "bonded_neighbours_Å": {"Ru90": "H136 1.76, 9 Ru at 2.63 to 2.73", "C130": "H134 1.08, H135 1.09, N129 1.36", "H136": "Ru90 1.76"}, "bader_charges_e": {"Ru90": 0.03, "C130": 0.42, "H136": -0.16}, "work_function_eV": 3.08, "dipole_e_Å": 1.79}, {"state": "the products on the surface", "energy_eV": -1.92, "lengths_Å": {"C130–H136": 4.15, "H136–Ru90": 5.7, "C130–Ru90": 2.27}, "height_of_its_Ta_above_the_undisturbed_layer's_highest_heavy_atom_Å": 2.3, "bonded_neighbours_Å": {"Ru90": "H135 1.75, C130 2.27, 9 Ru at 2.59 to 2.71", "C130": "H134 1.19, H135 1.25, N129 1.41, Ru81 2.18, Ru90 2.27, Ru85 2.30", "H136": "Ru76 1.85, Ru96 1.90, Ru80 1.91"}, "bader_charges_e": {"Ru90": 0.04, "C130": 0.08, "H136": -0.3}, "work_function_eV": 3.21, "dipole_e_Å": 1.68}], "positions_Å": {"the reaction's top": "Ru90 -1.34 5.44 12.38; Ta127 -1.18 2.82 17.08; C128 -3.02 5.14 15.98; N129 -1.74 4.47 15.86; C130 -0.92 5.04 14.93; H131 -3.53 5.15 14.99; H132 -3.66 4.64 16.70; H133 -2.88 6.19 16.28; H134 0.11 4.72 14.94; H135 -1.06 6.11 14.74; H136 -1.22 4.14 13.56; C137 -3.52 1.00 17.44; N138 -3.01 2.08 16.61; C139 -3.84 2.21 15.44; H140 -2.89 0.84 18.32; H141 -3.57 0.05 16.88; H142 -4.54 1.23 17.79; H143 -3.46 2.98 14.77; H144 -4.89 2.44 15.68; H145 -3.86 1.27 14.85; C146 1.85 3.03 16.23; N147 0.72 3.55 16.96; C148 1.00 4.91 17.40; H149 1.99 3.54 15.26; H150 1.70 1.97 16.01; H151 2.78 3.15 16.81; H152 1.87 4.92 18.07; H153 0.15 5.34 17.92; H154 1.24 5.57 16.55; C155 -2.81 3.51 19.55; N156 -1.50 3.28 18.98; C157 -0.47 3.37 20.00; H158 -3.03 2.78 20.35; H159 -3.59 3.43 18.80; H160 -2.87 4.51 20.00; H161 -0.50 4.36 20.49; H162 -0.62 2.61 20.78; H163 0.52 3.24 19.57; C164 0.64 0.47 17.78; N165 -0.42 0.97 16.91; C166 -0.84 -0.06 15.99; H167 1.03 1.26 18.42; H168 0.27 -0.34 18.41; H169 1.48 0.07 17.19; H170 -0.01 -0.36 15.32; H171 -1.17 -0.96 16.52; H172 -1.65 0.28 15.34"}}, {"sort": "an attack at the inhibitor's own N–H", "equation": "[C₆H₅N]H* + Ta(NMe₂)₅ → [C₆H₅N]Ta(NMe₂)₄* + HNMe₂"}], "rates": {"celsius": [150, 250, 350], "gas_pressure_Pa": 10, "log10_collisions_with_a_site_per_second": [4.1, 4.1, 4.0], "the_whole_molecule": {"vibrations": "estimated", "entropy_of_adsorption_J_per_mol_K_at_250_C_and_1_bar": -226, "desorption": {"log10_prefactor_per_second_at_250_C": 19.6, "arrhenius_activation_energy_eV_at_250_C": {"r²SCAN+rVV10": 1.27, "rev-vdW-DF2": 0.96, "optB88-vdW": 1.26}, "log10_rate_constant_per_second": {"r²SCAN+rVV10": [4.4, 7.4, 9.3], "rev-vdW-DF2": [8.2, 10.4, 11.8], "optB88-vdW": [4.6, 7.5, 9.4], "spread": [3.8, 3.0, 2.5]}}, "log10_share_of_sites_taken_if_it_did_not_react": {"r²SCAN+rVV10": [-0.5, -3.3, -5.3], "rev-vdW-DF2": [-4.0, -6.3, -7.8], "optB88-vdW": [-0.6, -3.5, -5.4], "spread": [3.5, 3.0, 2.5]}}, "reactions": [{"equation": "Ta(NMe₂)₅ → Ta(NMe₂)₄* + NMe₂*", "note": "By r²SCAN+rVV10 at 150 °C its product mostly falls back, so its rate rests on the assumed further step, and would be higher if that is quicker, as when its parts move apart on the metal or one of them desorbs.", "vibrations": "estimated", "over_its_transition_state_from_the_bound_molecule": {"log10_prefactor_per_second_at_250_C": 10.0, "log10_rate_constant_per_second": {"r²SCAN+rVV10": [4.8, 5.8, 6.5], "rev-vdW-DF2": [0.4, 2.2, 3.4], "optB88-vdW": [-2.6, -0.2, 1.4], "spread": [7.4, 6.0, 5.1]}}, "log10_rate_per_site_per_second_if_it_were_the_only_reaction": {"r²SCAN+rVV10": [1.8, -2.2, -5.1], "rev-vdW-DF2": [-6.7, -9.3, -11.0], "optB88-vdW": [-6.7, -9.2, -10.9], "spread": [8.5, 7.1, 5.9]}}, {"equation": "Ta(NMe₂)₅ → C₁₀H₂₉N₅Ta* + H*, by C–H scission", "note": "By r²SCAN+rVV10 at 350 °C its H could return within a second, so its rate holds only if that H is carried off.", "vibrations": "estimated", "over_its_transition_state_from_the_bound_molecule": {"log10_prefactor_per_second_at_250_C": 13.8, "arrhenius_activation_energy_eV_at_250_C": {"r²SCAN+rVV10": 0.31, "rev-vdW-DF2": 0.31, "optB88-vdW": 0.39}, "log10_rate_constant_per_second": {"r²SCAN+rVV10": [10.1, 10.8, 11.2], "rev-vdW-DF2": [10.1, 10.8, 11.2], "optB88-vdW": [9.1, 10.0, 10.6], "spread": [1.0, 0.8, 0.6]}}, "log10_reverse_rate_constant_per_second": {"r²SCAN+rVV10": [-0.1, 2.6, 4.3], "rev-vdW-DF2": [1.9, 4.2, 5.7], "optB88-vdW": [3.7, 5.6, 6.9], "spread": [3.8, 3.0, 2.6]}, "log10_chance_that_a_colliding_molecule_reacts_before_it_leaves": {"r²SCAN+rVV10": [0.0, 0.0, 0.0], "rev-vdW-DF2": [0.0, -0.1, -0.7], "optB88-vdW": [0.0, 0.0, 0.0], "spread": [0.0, 0.1, 0.7]}, "log10_rate_per_site_per_second_if_it_were_the_only_reaction": {"r²SCAN+rVV10": [4.1, 4.1, 4.0], "rev-vdW-DF2": [4.1, 3.9, 3.3], "optB88-vdW": [4.1, 4.1, 4.0], "spread": [0.0, 0.2, 0.7]}}, {"equation": "[C₆H₅N]H* + Ta(NMe₂)₅ → [C₆H₅N]Ta(NMe₂)₄* + HNMe₂, where the inhibitor's group is in square brackets", "vibrations": "estimated", "over_its_transition_state_from_the_bound_molecule": {"log10_prefactor_per_second_at_250_C": 12.0, "log10_rate_constant_per_second": {"r²SCAN+rVV10": [-0.4, 2.0, 3.6], "rev-vdW-DF2": [-0.4, 2.0, 3.6], "optB88-vdW": [-1.2, 1.3, 3.0], "spread": [0.8, 0.7, 0.6]}}, "log10_rate_per_site_per_second_if_it_were_the_only_reaction": {"r²SCAN+rVV10": [-0.9, -1.3, -1.7], "rev-vdW-DF2": [-4.4, -4.3, -4.2], "optB88-vdW": [-1.9, -2.2, -2.4], "spread": [3.5, 3.0, 2.5]}}]}}, "run_times": ["annealing of the layer with the learned potential PET-MAD and D3(BJ), 2 runs (126 to 139 atoms): 431 to 497 s each on 16 vCPUs (AMD EPYC).", "search for the precursor's poses on the layer with the learned potential PET-MAD and D3(BJ), 2 runs (172 to 185 atoms): 896 to 1,042 s each on 16 vCPUs (Intel Xeon).", "search for the precursor's reaction in the layer with the learned potential PET-MAD and D3(BJ), 6 runs (172 to 185 atoms): 3,073 to 4,144 s each on 16 vCPUs (AMD EPYC, Intel Xeon).", "r²SCAN+rVV10 relaxation of a molecule in the DFT code, with the learned potential PET-MAD choosing the steps (46 atoms): 90 s on 16 vCPUs (AMD EPYC).", "r²SCAN+rVV10 single point of a molecule in the DFT code, with a search for lower electronic states (46 atoms): 39 s on 16 vCPUs (AMD EPYC).", "r²SCAN+rVV10 relaxation, with the learned potential PET-MAD choosing the steps, 20 runs (126 to 185 atoms): 83 to 1,534 s each on 16 vCPUs (AMD EPYC, Intel Xeon).", "anneals by molecular dynamics, and relaxations with a learned potential, and not DFT, 12 runs (172 to 185 atoms): 129 to 224 s each on one shared H100.", "r²SCAN+rVV10 single point, with a search for lower electronic states, 18 runs (126 to 185 atoms): 1,608 to 6,574 s each on 16 vCPUs (AMD EPYC, Intel Xeon).", "r²SCAN+rVV10 search for a saddle in the DFT code, with the learned potential PET-MAD choosing the steps, 10 runs (172 to 185 atoms): 614 to 4,416 s each on 16 vCPUs (AMD EPYC, Intel Xeon).", "r²SCAN+rVV10 relaxation of a molecule in the DFT code, with the learned potential PET-MAD choosing the steps (10 atoms): 28 s on 8 vCPUs (AMD EPYC).", "r²SCAN+rVV10 single point of a molecule in the DFT code, with a search for lower electronic states (10 atoms): 24 s on 8 vCPUs (AMD EPYC).", "rev-vdW-DF2 single point, with a search for lower electronic states, 18 runs (126 to 185 atoms): 774 to 4,602 s each on 16 vCPUs (AMD EPYC, Intel Xeon).", "optB88-vdW single point, with a search for lower electronic states, 18 runs (126 to 185 atoms): 780 to 3,012 s each on 16 vCPUs (AMD EPYC, Intel Xeon).", "rev-vdW-DF2 single point of a molecule in the DFT code, with a search for lower electronic states (46 atoms): 35 s on 16 vCPUs (Intel Xeon).", "optB88-vdW single point of a molecule in the DFT code, with a search for lower electronic states (46 atoms): 66 s on 16 vCPUs (Intel Xeon).", "rev-vdW-DF2 single point of a molecule in the DFT code, with a search for lower electronic states (10 atoms): 25 s on 8 vCPUs (Intel Xeon).", "optB88-vdW single point of a molecule in the DFT code, with a search for lower electronic states (10 atoms): 25 s on 8 vCPUs (Intel Xeon)."]}